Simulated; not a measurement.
{"formula": "Rb2CdSnTe4", "space_group": "I-42m", "property": "refractive index and optical absorption", "method": {"name": "r²SCAN+rVV10 by independent particles, moved to HSE06's gap, without excitons, local fields, phonons or spin–orbit coupling", "program": "dft", "known_error": "In our tests on 54 crystals with direct gaps over 1.2 eV, it missed the refractive index measured below the gap by 3% on average, while Abbe numbers were about a quarter too high, and absorption near the edge was often only half the measured."}, "notes": ["If p, d or f levels of Te form a band edge, spin–orbit coupling mixes them, which can brighten a weak or forbidden transition, though not one that parity forbids, and can shrink the spread between polarisations.", "The onsets share the error of HSE06's gap. In our tests on 150 semiconductors to which it gave 1 to 4 eV, HSE06 missed the measured gap by 0.3 eV on average, and was up to about 1 eV too narrow in ionic ones.", "Coordinates of k are in the reciprocal axes of the conventional cell.", "The remaining notes are on the crystal's structure and ground state.", "Without spin–orbit coupling, a narrow gap in r²SCAN+rVV10 of a compound of Sb, Te, Hg or Tl can be too wide as well as too narrow.", "With spin–orbit coupling a gap in r²SCAN+rVV10 is usually too narrow, so it needn't be nearer the real one than the gap without."], "caution": "Some of these results are doubtful; see the notes after them.", "structure": {"cell": {"a": 8.808, "c": 7.396}, "sites": [["Rb", "4c", 0, 0.5, 0], ["Cd", "2a", 0, 0, 0], ["Sn", "2b", 0, 0, 0.5], ["Te", "8i", 0.1719, 0.1719, 0.2606]], "relaxed_in": "r²SCAN+rVV10", "starting_structure": "a calculated one, made by putting other elements into a structure from the Materials Project or the Crystallography Open Database and relaxing it with the learned potential PET-OMat"}, "values": {"refractive_index_at_long_wavelengths": 2.6, "electronic_permittivity": 6.75, "refractive_index_at_589_nm": 3.04, "refractive_index_at_589_nm_by_polarisation": {"across c": 2.9, "along c": 3.31}, "birefringence_at_long_wavelengths": 0.294, "birefringence_at_589_nm": 0.401, "abbe_number": null, "onset_of_direct_absorption_at_1_per_μm_eV": 2.23, "onset_above_band_gap_eV": 0.71, "onset_of_direct_absorption_at_10_per_μm_eV": 2.48, "direct_absorption_at_589_nm_per_μm": 0.47, "efficiency_of_an_ideal_solar_cell_0.5_μm_thick_by_direct_absorption_percent": 12.7}, "ground_state": {"method": "r²SCAN+rVV10", "program": "dft", "energy_above_hull_meV_per_atom": 0, "magnetic_order": "none"}, "notes_on_the_results": {"notes": ["Every transition is moved up by 0.48 eV, which makes the least direct gap 1.83 eV, as in HSE06. The band gap in HSE06 is 1.51 eV, and without phonons nothing is absorbed between the two.", "The transition across r²SCAN+rVV10's least direct gap, at the zone-boundary point k = (1, 0, 0), is forbidden or nearly so: its Kane energy 2|p|²/m is under 0.01 eV. The first transition at that point whose mean Kane energy is 1 eV or more lies 1.59 eV higher.", "Direct absorption that is under 1 per μm, but can still matter in a thick piece, begins at the least direct gap of 1.83 eV.", "Some polarisation reaches 1 per μm at 2.19 eV, and at 2.29 eV all of them do, a spread of 0.11 eV. By axis, it is first reached at 2.19 eV across c and 2.29 eV along c.", "Up to 9 eV, the mean ε₂, smoothed by 0.1 eV, has peaks of 7.0 at 3.0 eV, 11 at 4.4 eV and 9.0 at 5.8 eV.", "Light of 589 nm lies above the direct gap, so the index there is the real part of a complex one, which we haven't tested and which can change fast with the wavelength. The mean index rises by 0.5693 from 656 to 486 nm, for an Abbe number of 3.6, which doesn't count, since the crystal absorbs at or near those wavelengths.", "Sunlight (AM1.5G) offers 28.5 mA/cm² above the band gap of 1.51 eV, of which a film 500 nm thick on a mirror, with no reflection at its front, absorbs 11.6 by direct transitions. With only the radiative loss of a perfect absorber with that gap, a film's efficiency would be 12.7%. With so indirect a gap a real film also absorbs with a phonon's help, as silicon does, and could be far more efficient.", "Spin–orbit coupling, which is left out, narrows the least direct gap by 0.05 eV, and may move the onsets by as much."]}, "run_times": {"this_property": ["HSE06 single point with band energies (8 atoms, 45 k-points, bands at 4 k-points): 33 s on 16 vCPUs (Intel Xeon).", "r²SCAN+rVV10 single point with independent-particle optics (8 atoms, 4×4×4 k-mesh, 108 bands, k·p interpolation between the k-points): 31 s on 4 vCPUs (AMD EPYC).", "r²SCAN+rVV10 single point with independent-particle optics (8 atoms, 4×4×4 k-mesh, 1 k-point for the optics, 15 empty bands): 15 s on 4 vCPUs (AMD EPYC).", "Together these used 12 vCPU-minutes."]}}